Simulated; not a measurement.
{"formula": "Nb5Ni", "space_group": "Cmmm", "property": "plasma frequency and Fermi velocity", "method": {"name": "r²SCAN", "program": "The DFT code and BoltzTraP2 26.3.1", "known_error": "In our tests on 28 metals, its plasma frequencies missed the measured ones by 13% in the median and were mostly too high, most of all in the magnets Fe and FeSn, at 1.7 and 2.6 times the measured."}, "notes": ["BoltzTraP2 interpolated the bands from 2240 irreducible k-points. The sums over the Fermi surface are at 300 K, without spin–orbit coupling. The plasma frequency is Drude's, unscreened. All electrons are taken to have one mean free path λ, which isn't calculated. Correlations that make electrons heavier are left out."], "caution": "The crystal's structure or ground state is in some doubt; see the notes after the results.", "values": {"plasma_frequency_eV": 3.99, "rms_fermi_velocity_1e5_m_per_s": 3.57, "resistivity_times_mean_free_path_1e-16_ohm_m2": 12.2, "lowest_plasma_frequency_eV": 3.52, "highest_plasma_frequency_eV": 4.7, "resistivity_times_mean_free_path_along_best_axis_1e-16_ohm_m2": 9.26, "resistivity_times_mean_free_path_along_worst_axis_1e-16_ohm_m2": 15.8}, "structure": {"cell": {"a": 4.523, "b": 9.904, "c": 4.515}, "sites": [["Nb", "2a", 0, 0, 0], ["Nb", "4i", 0, 0.3375, 0], ["Nb", "4j", 0, 0.1613, 0.5], ["Ni", "2c", 0.5, 0, 0.5]], "relaxed_in": "r²SCAN", "starting_structure": "a calculated one from the Alexandria database"}, "ground_state": {"method": "r²SCAN", "program": "dft", "energy_above_hull_meV_per_atom": 110, "magnetic_order": "none"}, "notes_on_the_results": {"notes": ["The plasma frequency is 4.70 eV along a, 3.66 along b and 3.52 along c, with a root mean square of 3.99. On their own k-mesh, these sums have 0.81 states per eV and atom at the Fermi level.", "The resistivity times λ is 9.26 × 10⁻¹⁶ Ω m² along a, 13.4 along b and 15.8 along c, with a harmonic mean of 12.2.", "The remaining notes are on the crystal's structure and ground state.", "Another structure of this formula, one from Alexandria in space group Cmmm too but with its atoms arranged differently, lies 29 meV per atom below the crystal."]}, "run_times": {"this_property": ["r²SCAN single point with band energies (6 atoms, 432 k-points, bands at 125 k-points): 15 s on 4 vCPUs (Intel Xeon).", "r²SCAN single point with band energies, 7 runs (6 atoms, 432 k-points): from 7 s (bands at 808 k-points) to 27 s (bands at 347 k-points) on 16 vCPUs, summing to 1.9 min.", "BoltzTraP2, band interpolation and Boltzmann transport, 4 runs (6 atoms): from 5 s (6 bands, 125 irreducible k-points) to 29 s (8 bands, 2,240 irreducible k-points) on 4 vCPUs (Intel Xeon), summing to 47 s.", "Together these used 34 vCPU-minutes."]}}